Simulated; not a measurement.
{"formula": "Nd2(C3H2O6)3·6H2O", "space_group": "R32", "property": "Bader charges", "method": {"name": "r²SCAN+rVV10, with Bader's analysis of the density", "program": "our DFT code", "known_error": "In our tests on ten compounds of lanthanides with 4f in the core, our DFT code's charge on the lanthanide was 0.03 to 0.08 e higher than VASP's, and no other element's differed by more."}, "notes": ["Sites are numbered by element in the order of the structure's list, and are given only where an element's atoms differ by 0.05 e or more.", "A Bader charge is not an oxidation state: in a salt it's usually smaller, and in an alloy it also counts how the atoms share the space.", "Our own script averages the atoms' charges, and gives any maximum of the density on a bond between two like atoms of a non-metal or metalloid to those atoms.", "The remaining notes are on the crystal's structure and ground state.", "Nd is calculated as trivalent, with its 4f electrons held in the core, so their moment and levels are left out. Its PAW file is pslibrary's, regenerated with an added f projector that was set by agreement with VASP.", "The gap in r²SCAN+rVV10 is usually too narrow, but the 4f levels that are left out, above all Pr's and Tb's, can really lie inside a wide gap, and make the real one narrower still."], "structure": {"cell": {"a": 9.672, "c": 20.684}, "sites": [["Nd", "6c", 0, 0, 0.2307], ["H", "18f", 0.0261, 0.8333, 0.6457], ["H", "18f", 0.089, 0.8424, 0.873], ["H", "18f", 0.0706, 0.5682, 0.7875], ["C", "9d", 0.4637, 0, 0], ["C", "18f", 0.0215, 0.3095, 0.3929], ["O", "18f", 0.0112, 0.8289, 0.1477], ["O", "18f", 0.0362, 0.2727, 0.7608], ["O", "18f", 0.0578, 0.4912, 0.2661], ["O", "18f", 0.0561, 0.8566, 0.3191]], "relaxed_in": "r²SCAN+rVV10", "starting_structure": "a measured one from the Crystallography Open Database"}, "values": {"mean_charges_e": {"Nd": 2.38, "H": 0.65, "C": 1.55, "O": -1.26}, "charges_of_unlike_sites_e": {"C1": 1.11, "C2": 1.77}, "mean_basin_volumes_Å3": {"Nd": 15.3, "H": 1.7, "C": 4.7, "O": 16.0}}, "ground_state": {"method": "r²SCAN+rVV10", "program": "our DFT code", "energy_above_hull_meV_per_atom": 69, "magnetic_order_without_4f_moments": "none"}, "notes_on_the_results": {"notes": ["The basins leave out 13% of the cell, where the density is under 0.001 electrons per bohr³."]}, "run_times": {"this_property": ["Our DFT code, r²SCAN+rVV10 single point with Bader charges (53 atoms, 80 k-points): 38 s on 16 vCPUs (AMD EPYC)."]}}